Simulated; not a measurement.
{"property": "adsorption energy", "adsorbate": "BiPh3", "adsorbate_name": "triphenylbismuth", "adsorbate_formula": "C18H15Bi", "surface": "α-cristobalite SiO₂(101) with 4.9 single silanols per nm²", "series": ["Adsorption of compounds of Bi on α-cristobalite SiO₂(101) with 4.9 single silanols per nm², changing the ligands", "Adsorption of BiPh3 on the metals, nitrides and oxides that meet in selective deposition, changing the surface"], "definition": "The energy of the slab with one adsorbate, less those of the relaxed clean slab and the free adsorbate, so that a negative one means binding. It has no zero-point, thermal or spin–orbit term.", "method": "Plane-wave PAW DFT, with a dipole correction and Gaussian smearing of 0.01 eV, extrapolated to none. r²SCAN+rVV10 relaxed the slabs at a cutoff of 570 eV with the Γ point. rev-vdW-DF2, RPBE-D3, HSE06-D3 and ωB97M-V are self-consistent single points on those structures, at 510 eV (570 for ωB97M-V). D3 is the dftd3 library's, with zero damping for RPBE and Becke–Johnson damping for HSE06. The free adsorbate is in a box, at Γ, relaxed from a conformer that the learned potential OrbMol chose. The DFT code's cutoffs are the middle of a smooth edge, and its single points have its search for lower electronic states. The slab's runs have no spin, and that with the adsorbate was tested for a magnetic state.", "slab": "The slab was cut from the bulk crystal, with two sheets of tetrahedra. Its lowest layers are held at the bulk's places, and their cut bonds are capped with H. Its top was annealed with the learned potential PET-MAD-S 1.6, and r²SCAN+rVV10 then chose among several forms. Its cell has 64 O, 32 Si and 16 H, and one adsorbate on one side, which is 0.61 per nm².", "search": "The learned potential PET-MAD with D3 and another learned potential proposed poses from 240 starts and 52 further moves. DFT took a few steps in 10 trials, and went on to relax 4. The search was for the whole molecule, and didn't look for its reactions, whose products may lie much lower. Starts were put in contact, so a barrier may lie between the gas and a structure here.", "known_errors": "Against 14 measured energies of small molecules on hydroxylated silica, r²SCAN+rVV10 failed our check. It missed them by 0.51 eV on average (95% of their mean), mostly binding too strongly, and changes between like cases by 0.30 eV (326%). The other methods' errors in the energies were 83% in rev-vdW-DF2, 78% in RPBE-D3, 101% in HSE06-D3 and 93% in ωB97M-V. All but one of those cases set a powder against the best site of a small patch of glass, which has deep hollows and strained Si. They leave out additions across a Si–O bond, by a rule made after the first results. On quartz, the one crystal, r²SCAN+rVV10's error was 5%. None of those adsorbates had Bi. In 76 adsorptions of molecules on silicon and, less often, its oxide and nitride, mostly weak ones, the mean differences from our values corrected to CCSD(T) were 8% (0.05 eV) for r²SCAN+rVV10, 10% for rev-vdW-DF2, 12% for ωB97M-V, 15% for RPBE-D3 and 17% for HSE06-D3. In 70 random cases, two searches that were at least as thorough as this one differed by over 0.05 eV in five (by up to 1.2 eV, or about 50%), and in a sixth only one of them found a minimum with the molecule whole. So a lower structure is missed in a few per cent or more. In 25 cases, 1.3 to 2 times the area moved the energy by 0.02 eV on average (1%), and 0.19 at most. In 27 cases on nine crystalline faces, a slab half as thick again moved it by 0.01 eV on average (1%) and 0.08 at most, but on rutile TiO₂(110) the thickness moved it by up to 0.3 eV (12%).", "adsorption_energy_eV": {"r²SCAN+rVV10": -1.1, "rev-vdW-DF2": -0.92, "RPBE-D3": -1.04, "HSE06-D3": -1.31, "ωB97M-V": -1.18}, "agreement": "The 5 functionals agree on the sign. They span 0.39 eV, or 35% of r²SCAN+rVV10's value.", "log10_of_the_desorption_rate_per_s": {"about": "Only an estimate, which takes the binding energy for the barrier. Its prefactor of 1e16 per second is assumed, and could be off by two or three powers of ten. Each 0.1 eV of error in the energy is about another, and r²SCAN+rVV10 mostly binds too strongly, so the true rate is probably higher, and may lie outside the range. A reaction may come first.", "150 °C": {"r²SCAN+rVV10": 3, "range_over_the_functionals": [0, 5]}, "300 °C": {"r²SCAN+rVV10": 6, "range_over_the_functionals": [4, 8]}}, "in_r²SCAN+rVV10": {"geometry": {"about": "A bond here is a distance within 0.4 Å of the sum of two covalent radii, or 0.3 Å with H.", "binding": "No atom of it is within bonding distance of the surface, and it has no ordinary hydrogen bond.", "pair_that_comes_nearest_to_a_bond_ang": {"adsorbate Bi to surface O": 3.21}, "height_of_its_lowest_Bi_over_the_outermost_O_ang": 1.15, "its_most_changed_bonds_free_and_adsorbed_ang": {"Bi–C": [[2.254, 2.273], [2.254, 2.269], [2.254, 2.254]]}, "largest_move_in_the_slab_but_for_H_ang": {"O": 0.37}, "shortest_distance_to_its_periodic_images_ang": 4.29}, "parts_of_the_energy_eV": {"straining_the_slab": 0.15, "straining_the_adsorbate": 0.08, "between_its_periodic_images_without_the_slab": -0.03, "joining_the_two_in_those_shapes": -1.3}, "rVV10's_term_within_the_whole_eV": -0.65, "bader_charges_e": {"net_on_the_adsorbate's_atoms": 0.1}, "dipole_of_the_free_adsorbate_debye": 0.2, "shift_of_the_vacuum_level_on_adsorption_eV": -0.36, "other_relaxed_structures": [{"binding": "No atom of it is within bonding distance of the surface, and it has no ordinary hydrogen bond.", "energy_from_the_same_zero_eV": -1.05}], "structure": {"about": "In Å, from the slab's nearest atom, with z along the outward normal.", "cell_ang": [[12.857, 0.0, 0.0], [-2.052, 12.692, 0.0], [0.0, 0.0, 32.0]], "adsorbate": ["Bi 1.86 -4.83 0.80", "C 3.58 -4.48 3.53", "C 4.74 -4.47 4.30", "C 5.96 -4.81 3.74", "C 6.03 -5.16 2.39", "C 4.87 -5.17 1.62", "C 3.64 -4.82 2.18", "H 2.64 -4.21 3.99", "H 4.69 -4.20 5.35", "H 6.86 -4.80 4.34", "H 6.98 -5.44 1.95", "H 4.95 -5.45 0.57", "C 2.08 -1.77 1.82", "C 1.63 -0.51 2.23", "C 0.27 -0.22 2.22", "C -0.64 -1.19 1.78", "C -0.18 -2.44 1.36", "C 1.18 -2.75 1.40", "H 3.14 -1.99 1.86", "H 2.34 0.23 2.56", "H -0.08 0.74 2.55", "H -1.70 -0.97 1.77", "H -0.91 -3.18 1.03", "C -0.13 -7.06 1.79", "C -1.18 -7.68 2.47", "C -1.77 -7.04 3.55", "C -1.31 -5.79 3.95", "C -0.27 -5.16 3.26", "C 0.33 -5.79 2.17", "H 0.35 -7.58 0.96", "H -1.53 -8.65 2.15", "H -2.58 -7.51 4.09", "H -1.76 -5.29 4.80", "H 0.05 -4.17 3.57"], "nearest_atoms_of_the_slab": ["H 0.00 0.00 0.00", "H -1.41 -6.05 0.23", "H -0.54 -9.20 -0.39", "O 1.84 -8.92 -0.41", "H 3.03 0.09 -0.11", "O 3.86 -2.83 -0.72", "O 7.70 -5.93 -0.75", "H 4.75 -2.70 -0.37", "O -1.46 -9.26 -0.69", "H 8.61 -5.97 -0.40", "O -2.01 -5.53 -0.32", "O -0.31 -4.00 -1.73", "O 4.56 -4.83 -2.33", "H 7.47 -3.45 -0.26", "O 0.14 0.49 -0.82", "H 2.22 -9.80 -0.29", "O 0.84 -7.31 -2.17", "O 3.72 0.74 -0.29", "O 3.43 -7.19 -1.74", "Si 2.16 -8.19 -1.83", "Si -1.61 -4.97 -1.79", "Si 4.46 -6.40 -2.70", "O 2.19 -3.82 -2.52", "O 5.94 -6.99 -2.46", "Si 3.73 -3.45 -2.22", "O 7.16 -2.55 -0.40", "O 0.83 -1.65 -2.28"]}}, "orbital_levels_from_the_vacuum_eV": {"about": "A thin slab's edges differ from a thick crystal's, and may be those of either face. An empty level within 1.2 eV of the vacuum is left out.", "r²SCAN+rVV10": {"clean_slab_over_the_whole_zone": {"highest_filled": -8.31, "lowest_empty": -1.59}, "free_adsorbate": {"highest_filled": -5.86, "lowest_empty": -1.29}, "with_the_adsorbate_on_the_mesh": {"highest_filled": -5.85, "lowest_empty": -1.56, "shares_of_those_on_the_adsorbate": [0.93, 0.92]}}, "HSE06": {"clean_slab_over_the_whole_zone": {"highest_filled": -9.17, "lowest_empty": -1.4}, "free_adsorbate": {"highest_filled": -6.27}, "with_the_adsorbate_on_the_mesh": {"highest_filled": -6.26, "lowest_empty": -1.22, "shares_of_those_on_the_adsorbate": [0.93, 0.91]}}}, "runs_below": "They are those on the slab with its adsorbate, and any that ran out of memory. The references' had like inputs, and are left out with their warnings. The first steps were stopped after six on purpose, which the DFT code can call a failure.", "run_times": ["relaxations with a learned potential, and not DFT (146 atoms): 70 s on one shared H100.", "search for poses with the learned potential PET-MAD-S 1.6.0 and D3 (146 atoms): 3,544 s on 16 vCPUs (AMD EPYC).", "r²SCAN+rVV10 first steps from several poses in the DFT code, 3 runs (146 atoms): 539 to 647 s each on 8 vCPUs (AMD EPYC, Intel Xeon).", "r²SCAN+rVV10 relaxation, 4 runs (146 atoms): 60 to 713 s each on 8 vCPUs (AMD EPYC, Intel Xeon).", "run in the DFT code that needed more memory, 2 runs: 148 to 175 s each on 8 vCPUs (AMD EPYC).", "r²SCAN+rVV10 single point, 2 runs (146 atoms): 152 to 293 s each on 16 vCPUs (AMD EPYC).", "rev-vdW-DF2 and RPBE single points (146 atoms): 82 s on 8 vCPUs (AMD EPYC).", "HSE06 single point (146 atoms): 21 s on one H200.", "ωB97M-V single point (146 atoms): 20 s on one H200."]}